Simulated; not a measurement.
{"property": "XPS core-level shifts at a defect", "host": "wurtzite GaN", "formula": "GaN", "space_group": "P6_3mc", "defect": "Mg on a site of Ga next to an interstitial F", "symbol": "Mg_Ga–F_i(0)", "charge": 0, "series": ["Core-level shifts of F in wurtzite GaN", "Core-level shifts of Mg in wurtzite GaN", "Core-level shifts of the host's atoms around a guest on a site of Ga next to an interstitial F in wurtzite GaN"], "method": "Every value is calculated by DFT, and not measured, in the plane-wave PAW program VASP 6.6.1. The cell has 156 sites, on a lattice from r²SCAN in our DFT code, with one mean-value k-point, a cutoff of 410 eV, a finer grid for the density than usual and the PAW files F, Ga_d_GW, Mg_GW and N. The start is the lowest state of this charge in an earlier search of many sites, shapes and spins, in r²SCAN and HSE06. Its relaxation is in the meta-GGA r²SCAN, as a closed shell. That state's bonds, charges and core levels are used to choose at most three atoms, within 5.5 Å of the defect. On that structure, r²SCAN, the screened hybrid HSE06 and the GGA PBEsol give each one's binding energy as the difference of two total energies (ΔSCF), without and with a whole core hole. Its electron leaves the cell, the valence electrons relax, and the atoms and the other core electrons are held. The hole has no spin, and there is no spin–orbit coupling. Such an energy holds a constant of the PAW file, so only its shift is given, from a reference in the same supercell. Our own code aligns each cell with the perfect one by its far atoms' core levels, and takes out the potential of a charged defect's images, as Kumagai and Oba's point charges (Phys. Rev. B 89, 195205) in the crystal's calculated static permittivity. Bader charges are from critic2, with the smooth valence density summed in the whole density's basins, so they can differ from all-electron ones. The warm-ups start from neutral atoms' density, which in a charged cell draws a harmless warning from VASP's mixer (BRMIX).", "definitions": "A positive shift is to a higher binding energy. It's that between two peaks of one sample, with one Fermi level, in the limit of few defects. A defect that moves the Fermi level also moves all the peaks together, which isn't counted. A charged defect's own potential is counted, with no screening by free carriers or by a nearby defect of the other sign. The initial-state part is from the Kohn–Sham core level in the ground state, and the screening part is the rest, which is negative where the electrons screen the hole better than at the reference. The final state is the one that an SCF with a closed shell reached, and there are no satellites, widths or intensities. Few atoms lie beside a dilute defect, so a shift doesn't show that its peak could be seen. A small v is a vacancy.", "lab_check": "This method missed its lab check, whose mark was a mean miss of 25%. On 36 shifts of a host's atom with one or two known bonds changed, r²SCAN's mean miss was 0.63 eV, or 56% of the measured shifts' mean size (59% in HSE06 and 52% in PBEsol). Of the 34 that were measured at 0.3 eV or more, it gave 33 the right sign and 1 almost no shift, but it gave the smaller shift of Si–H in silicon the wrong sign. All are lines of O, C, Si, Ge or As, so no metal's line was checked, and none was measured at a lone defect in a bulk crystal. They are of the same bond at a surface, at an interface or in a film, where its strain, screening and charge differ. Our shift was too large in 13 of the 14 where our defect was charged (mostly O–H), and too small in 15 of the 22 where it was neutral. On 6 shifts between two forms of a guest, mostly in heavily doped or implanted samples, r²SCAN's mean miss was 2.55 eV (89%), with every sign right. Most of that miss is from two shifts in SiO₂ between forms of opposite charge, which it made about 2.5 times too large.", "known_error": "In our tests in r²SCAN, a cell about twice as large moved 35 shifts at 16 charged defects by a mean 0.02 eV (1.5% of their mean size) and at most 0.08, and 12 shifts at 6 neutral ones by a mean 0.04 eV (6%) and at most 0.15, at a deep defect in silicon. A cutoff of 600 eV with harder PAW files for the light elements moved 20 shifts by a mean 0.01 eV (0.7%). Like atoms' core levels in the perfect cells differ by up to 0.04 eV, and mostly by under 0.01, so a shift of under 0.1 eV means little. Searching 61 defects again, with three times the random moves, found a lower state at 7 of their 183 stable charges (4%).", "notes": ["In our test on one pair of gas molecules, the frozen core of this PAW file for Mg made the Mg 2p shift 13% larger than all-electron ΔSCF's in PySCF."], "lines": [{"line": "F 1s", "atom": "F1", "which": "the defect's own F", "neighbours_in_r²SCAN": "1 N at 1.51 Å and 1 Mg at 1.86 Å", "Bader_charge_in_r²SCAN_e": -0.54, "against": "the line of F_N(+2) in the same crystal", "shift_eV": {"r²SCAN": -0.68, "HSE06": -0.58, "PBEsol": -0.6}, "agreement_between_methods": "The three methods agree on the sign. They span 0.10 eV, or 16% of their mean size.", "parts_in_r²SCAN_eV": {"initial_state": -0.6, "screening": -0.08}, "alignment_and_images_included_in_r²SCAN_eV": -0.64, "reference_sites_in_r²SCAN": [{"neighbours": "4 Ga at 2.19 to 2.28 Å", "Bader_charge_e": -0.83}]}, {"line": "Mg 2p", "atom": "Mg2", "which": "the defect's own Mg", "neighbours_in_r²SCAN": "1 F at 1.86 Å, 4 N at 1.98 to 2.38 Å and 2 Ga at 2.71 Å", "Bader_charge_in_r²SCAN_e": 1.62, "against": "the line of Mg_Ga(-1) in the same crystal", "shift_eV": {"r²SCAN": 0.84, "HSE06": 0.84, "PBEsol": 0.81}, "agreement_between_methods": "The three methods agree on the sign. They span 0.03 eV, or 4% of their mean size.", "parts_in_r²SCAN_eV": {"initial_state": 0.82, "screening": 0.02}, "alignment_and_images_included_in_r²SCAN_eV": 0.37, "reference_sites_in_r²SCAN": [{"neighbours": "4 N at 2.03 to 2.04 Å", "Bader_charge_e": 1.62}]}, {"line": "N 1s", "atom": "N3", "which": "the N whose bonds the defect changes most, or one of several such, which is on or near a site of its own, 1.5 Å from the nearest part of the defect", "neighbours_in_r²SCAN": "1 F at 1.51 Å and 3 Ga at 1.96 to 2.01 Å", "Bader_charge_in_r²SCAN_e": -0.81, "against": "the line of N in the perfect crystal", "note": "With the hole the far atoms feel only part of the charge that they do of a hole in the perfect crystal (63% in r²SCAN and 61% in PBEsol). So some charge may have fallen towards that hole, or another final state may lie close by, and this shift is less sure.", "shift_eV": {"r²SCAN": 2.18, "HSE06": 2.59, "PBEsol": 1.93}, "agreement_between_methods": "The three methods agree on the sign. They span 0.66 eV, or 30% of their mean size.", "parts_in_r²SCAN_eV": {"initial_state": 2.27, "screening": -0.09}, "alignment_and_images_included_in_r²SCAN_eV": 0.01, "reference_sites_in_r²SCAN": [{"neighbours": "4 Ga at 1.95 Å", "Bader_charge_e": -1.61}]}], "structure_in_r²SCAN": {"shape": "One F lies between the sites, with 1 N at 1.51 Å and 1 Mg at 1.86 Å. One Mg lies 0.78 Å from a 4-fold site of Ga, with 1 F at 1.86 Å, 4 N at 1.98 to 2.38 Å and 2 Ga at 2.71 Å. Those two atoms are 1.86 Å apart.", "largest_force_eV_per_Å": 0.02, "triplet_above_the_closed_shell_at_this_structure_and_k_point_eV": 3.14, "nearest_and_most_shifted_atoms": {"columns": "atom, x, y and z (Å from the defect's middle), Bader charge (e), and initial-state shift (eV; F 1s, Ga 2p, Mg 2p and N 1s) from its own site in the perfect crystal, or for one of the defect's own atoms from its reference", "rows": ["F1 0.200 -0.095 0.902 -0.54 -0.60", "Mg2 -0.200 0.095 -0.902 +1.62 +0.82", "N3 -0.211 0.102 2.337 -0.81 +2.27", "N4 -1.922 -0.889 -0.868 -1.73 -0.88", "N5 -0.205 2.081 -0.871 -1.72 -0.89", "N6 1.552 -0.914 -0.934 -1.69 -1.01", "Ga7 1.512 -0.895 2.630 +1.65 +0.31", "N8 -0.202 0.099 -3.286 -1.68 +0.20", "Ga9 -1.884 -0.871 -2.789 +1.59 -0.05", "Ga10 -0.200 2.040 -2.789 +1.59 -0.05", "Ga11 1.485 -0.877 -2.825 +1.59 -0.13", "Ga12 -0.210 2.051 2.555 +1.62 +0.26", "Ga13 -1.897 -0.875 2.544 +1.62 +0.27", "N14 2.969 0.083 1.833 -1.60 +0.13", "N15 1.389 -2.643 1.826 -1.60 +0.13", "Ga16 2.972 0.069 -0.147 +1.62 -0.17"]}, "references": {"F_N(+2)": "One F lies on a 4-fold site of N, with 4 Ga at 2.19 to 2.28 Å.", "Mg_Ga(-1)": "One Mg lies on a 4-fold site of Ga, with 4 N at 2.03 to 2.04 Å."}, "primitive_cell_Å": ["3.1839 0.0000 0.0000", "-1.5920 2.7574 0.0000", "0.0000 0.0000 5.1846"], "supercell_matrix": [[3, -1, 1], [-2, -3, 2], [1, -2, -2]], "nearest_image_Å": 12.6}, "run_times": ["r²SCAN relaxation in VASP, with core levels and a triplet's single point, 3 runs (156 to 157 atoms): 1,129 to 2,485 s each on 16 vCPUs (AMD EPYC).", "r²SCAN relaxation of the perfect cell in VASP, with core levels (156 atoms): 701 s on 16 vCPUs (AMD EPYC).", "r²SCAN single point in VASP, and its Bader charges in critic2, 4 runs (156 to 157 atoms): 562 to 791 s each on 16 vCPUs (AMD EPYC).", "r²SCAN single points without a core hole and with each, in VASP, from a semilocal warm-up, 4 runs (156 to 157 atoms): 970 to 2,205 s each on 16 vCPUs (AMD EPYC).", "HSE06 single point without a core hole, in VASP, from a semilocal warm-up, 4 runs (156 to 157 atoms): 2,170 to 3,532 s each on 16 vCPUs (AMD EPYC).", "HSE06 single point with a core hole, in VASP, from a semilocal warm-up, 6 runs (156 to 157 atoms): 1,786 to 3,898 s each on 16 vCPUs (AMD EPYC, Intel Xeon).", "PBEsol single points without a core hole and with each, in VASP, from a semilocal warm-up, 4 runs (156 to 157 atoms): 486 to 936 s each on 16 vCPUs (AMD EPYC).", "PBEsol single point without a core hole, in VASP, from a semilocal warm-up (156 atoms): 181 s on 16 vCPUs (Intel Xeon)."]}